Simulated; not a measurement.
{"formula": "CsLiSO4", "space_group": "Pnma", "property": "the elastic constants, and the bulk, shear and Young's moduli", "method": {"name": "small strains, starting from the crystal as relaxed in rev-vdW-DF2", "program": "VASP 6.6.1", "run_in": "rev-vdW-DF2", "as_run": ["VASP strained the relaxed crystal, in rev-vdW-DF2."], "in_general": "The cell is strained slightly along each independent direction, its atoms are relaxed, and the elastic constants are read from the stresses, in the ground state's own method and magnetic order. The moduli are Hill's means for a dense polycrystal at 0 K. They say how a perfect crystal gives at first, and nothing of when it yields or breaks. Our DFT code, VASP or ABINIT gives the forces and stresses, and our own scripts fit the constants to them. Outside our DFT code they also relax the atoms, and they correct VASP's stress for its cutoff."}, "notes": ["VASP strained the relaxed crystal, in rev-vdW-DF2."], "caution": "Some of these results are doubtful; see the notes after them.", "values": {"bulk_modulus_in_GPa": null, "shear_modulus_in_GPa": null, "Young's_modulus_in_GPa": null}, "structure": {"cell": {"a": 8.602, "b": 5.465, "c": 9.604}, "sites": [["Cs", "4c", 0.0027, 0.25, 0.2192], ["Li", "4c", 0.319, 0.25, 0.9183], ["S", "4c", 0.2122, 0.25, 0.5792], ["O", "4c", 0.0398, 0.25, 0.5745], ["O", "4c", 0.2661, 0.25, 0.7265], ["O", "8d", 0.2256, 0.5277, 0.0073]], "relaxed_in": "rev-vdW-DF2", "starting_structure": "a measured one from the Crystallography Open Database"}, "notes_on_the_results": {"notes": ["Stiffness: a strain of about 1% moves atoms by up to 0.35 Å, too far for the stresses to be taken as linear in it, so there are no reliable elastic constants. The crystal is very soft along that motion, or unstable. Atoms of the site O2 move furthest, one of them roughly along b, under the strain ε₁ = +1%, ε₄ = +1.5% (x along a and y in the plane of a and b).", "A linear fit to the stresses all the same gives, in GPa, C₁₁ = 28.9, C₁₂ = 16.6, C₁₃ = 21.9, C₂₂ = 66.9, C₂₃ = 30.4, C₃₃ = 71.8, C₄₄ = 7.7, C₅₅ = 12.7, C₆₆ = 10.9 (atoms relaxed under strains of about 1%, x along a and y in the plane of a and b). Hill's mean of those gives a bulk modulus of 30.1 GPa and a shear modulus of 12.0 GPa. These numbers may be far off, and don't count as results."]}, "run_times": {"this_calculation": ["The learned potential PET-OMat, finite-difference Hessian to precondition DFT's relaxation, 6 runs (28 atoms): 13 to 14 s each on 4 vCPUs (AMD EPYC), summing to 81 s.", "VASP, rev-vdW-DF2 relaxation in a fixed cell for the elastic constants, 6 runs (28 atoms, 54 k-points): from 5.0 min (3 steps) to 43 min (17 steps) on 32 vCPUs, summing to 2.2 h.", "Together these used 71 vCPU-hours."]}}